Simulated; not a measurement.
{"material": "CuZn(110) on B-ended VB₂(0001) (aluminium diboride structure)", "family": "metal films on borides", "design": {"metal": "CuZn(110)", "substrate": "VB2(0001):B"}, "interface": "CuZn(110) on B-ended VB₂(0001) (aluminium diboride structure)", "metal_structure": "caesium chloride", "model": "A clean film on a clean face, at 0 K. It is strained to a common cell with at least six of its atoms to a layer, and never to a smaller one or a multiple of that, even where the two lattices match, so it usually meets the face at many different sites. The work of adhesion is the work to part them, or twice the metal's surface energy if that is less. The contact angle follows from it by the Young–Dupré equation.", "method": "r²SCAN+rVV10 with PAW at 450 eV, in the DFT code. The learned potential PET-MAD searched for the face's reconstruction and the film's placing, and DFT relaxed the lowest that it found, with the ceramic's lower half held and the film's outer layers rigid. There is no dipole correction. Each material's crystal and surface energy, and an insulator's band edges, were calculated once beforehand, and aren't among this design's timed runs.", "check_against_measurements": {"summary": "The work of adhesion was compared with published wetting, mostly read at second hand (Samsonov 1973, Passerone 2006 and 2007, and others). Nearly all is of liquid drops, whose works were divided by 0.78, the median ratio of the liquids' measured tensions to the calculated surface energies. On 18 pairs, changes were 1.21 J/m² off, against 1.36 for predicting none. All 18 were calculated to wet fully, though 13 were measured at over 90°, perhaps on oxidised faces. Each value is then twice the metal's surface energy, whatever the substrate. With one disputed pair, Cu on TiB₂, the method is no better than predicting no change. The height is unchecked. Those pairs are all on TiB₂, ZrB₂ and HfB₂, so the other borides are unchecked, as are films of Sb, Bi and compounds.", "properties": {"work of adhesion": {"bar": "missed, with an error in a change of 1.21 J/m² where at most 0.45 was allowed, and 55% of signs right where 80% were needed", "least_change_taken_as_resolved": "1.3 J/m²"}}}, "known_limit": "The work to part is the strained film's, while the metal's surface energy is the unstrained one. The contact angle, the cap on the work of adhesion and any interface energy therefore mix the two, and may be biased where the strain changes the film's area by over 5%, as it does in this cell. The size of that bias wasn't calculated.", "warnings": ["The film is perfectly ordered, and none of its elements is let gather at a face. Its contact angle is only formal."], "work_of_adhesion_J_per_m2": 3.11, "work_to_part_J_per_m2": 3.11, "work_to_part_before_sides_relax_J_per_m2": 3.27, "work_to_part_by_PET_MAD_J_per_m2": 2.6, "given_back_as_sides_relax_J_per_m2": {"film": 0.1, "ceramic": 0.06}, "contact_angle_degrees": 22, "metal_surface_energy_J_per_m2": 1.61, "ceramic_surface_energy_mean_of_both_faces_J_per_m2": 3.79, "first_layer_above_highest_ceramic_atom_angstrom": 1.93, "first_layer_to_nearest_ceramic_atom": {"Cu–B": {"least_angstrom": 2.08, "mean_angstrom": 2.12, "film_atoms": 6, "film_atoms_near_the_least": 6, "near_means_within_angstrom": 0.35}, "Cu–V": {"least_angstrom": 3.53, "mean_angstrom": 3.74, "film_atoms": 6, "film_atoms_near_the_least": 6, "near_means_within_angstrom": 0.35}, "Zn–B": {"least_angstrom": 2.15, "mean_angstrom": 2.19, "film_atoms": 6, "film_atoms_near_the_least": 6, "near_means_within_angstrom": 0.35}, "Zn–V": {"least_angstrom": 3.59, "mean_angstrom": 3.78, "film_atoms": 6, "film_atoms_near_the_least": 6, "near_means_within_angstrom": 0.35}}, "in_the_top_angstrom_of_a_cell_of_the_bare_face": "2 B", "area_angstrom2": 77.1, "film_principal_strains": [0.0477, 0.0265], "angle_as_laid_between_film_shortest_in_plane_bond_and_face_shortest_repeat_degrees": 19.1, "k_mesh": [5, 2, 1], "crystals": ["CuZn is indexed in Pm-3m, with a = 2.906 Å, as DFT relaxed it. It started from the Crystallography Open Database's entry 9008814, which PET-MAD relaxed first."], "structure_relaxed_by_PET_MAD": {"cell_angstrom": [[4.475, 2.584, 0.0], [-7.459, 12.919, 0.0], [0.0, 0.0, 26.443]], "elements": ["B", "B", "B", "B", "B", "B", "B", "B", "B", "B", "B", "B", "B", "B", "B", "B", "B", "B", "B", "B", "V", "V", "V", "V", "V", "V", "V", "V", "V", "V", "B", "B", "B", "B", "B", "B", "B", "B", "B", "B", "B", "B", "B", "B", "B", "B", "B", "B", "B", "B", "V", "V", "V", "V", "V", "V", "V", "V", "V", "V", "B", "B", "B", "B", "B", "B", "B", "B", "B", "B", "B", "B", "B", "B", "B", "B", "B", "B", "B", "B", "V", "V", "V", "V", "V", "V", "V", "V", "V", "V", "Zn", "Zn", "Zn", "Zn", "Zn", "Zn", "Cu", "Cu", "Cu", "Cu", "Cu", "Cu", "Zn", "Zn", "Zn", "Zn", "Zn", "Zn", "Cu", "Cu", "Cu", "Cu", "Cu", "Cu", "Zn", "Zn", "Zn", "Zn", "Zn", "Zn", "Cu", "Cu", "Cu", "Cu", "Cu", "Cu", "Zn", "Zn", "Zn", "Zn", "Zn", "Zn", "Cu", "Cu", "Cu", "Cu", "Cu", "Cu"], "positions_angstrom": [[-1.503, 11.204, 12.985], [-4.477, 11.212, 12.823], [-0.0, 8.606, 12.822], [-2.984, 8.618, 12.966], [1.499, 6.047, 12.882], [-1.495, 6.008, 12.914], [2.987, 3.454, 12.968], [-0.011, 3.448, 12.929], [-2.978, 13.764, 12.909], [-5.963, 13.774, 12.831], [-4.479, 9.501, 12.899], [-2.982, 12.053, 12.841], [-2.986, 6.867, 12.971], [-1.496, 9.471, 12.872], [-1.485, 4.298, 12.807], [-0.001, 6.895, 12.974], [0.001, 1.722, 12.892], [1.481, 4.332, 12.921], [-5.96, 12.071, 12.961], [-4.473, 14.619, 12.944], [-1.494, 12.916, 11.347], [-4.461, 12.924, 11.358], [0.004, 10.325, 11.373], [-2.99, 10.333, 11.362], [1.499, 7.753, 11.359], [-1.489, 7.761, 11.364], [2.968, 5.162, 11.359], [-0.007, 5.166, 11.35], [4.477, 2.599, 11.359], [1.498, 2.572, 11.37], [-1.491, 11.195, 9.875], [-4.475, 11.196, 9.856], [-0.002, 8.614, 9.861], [-2.984, 8.612, 9.87], [1.491, 6.029, 9.862], [-1.493, 6.03, 9.866], [2.983, 3.445, 9.868], [-0.001, 3.444, 9.871], [-2.982, 13.783, 9.863], [1.491, 0.863, 9.862], [-4.475, 9.472, 9.866], [-2.983, 12.057, 9.858], [-2.984, 6.892, 9.87], [-1.491, 9.473, 9.866], [-1.492, 4.305, 9.855], [-0.001, 6.891, 9.871], [0.0, 1.723, 9.869], [1.49, 4.304, 9.866], [-5.966, 12.059, 9.87], [2.984, 1.725, 9.866], [-5.967, 10.335, 8.37], [-4.475, 12.919, 8.37], [-4.475, 7.751, 8.37], [-2.983, 10.335, 8.37], [-2.983, 5.167, 8.37], [-1.492, 7.751, 8.37], [-1.492, 2.584, 8.37], [-0.0, 5.167, 8.37], [0.0, 0.0, 8.37], [1.492, 2.584, 8.37], [-1.493, 11.197, 6.822], [-4.477, 11.197, 6.822], [-0.002, 8.613, 6.822], [-2.985, 8.613, 6.822], [1.49, 6.029, 6.822], [-1.493, 6.029, 6.822], [2.982, 3.446, 6.822], [-0.002, 3.446, 6.822], [-2.985, 13.78, 6.822], [1.49, 0.862, 6.822], [-4.476, 9.474, 6.821], [-2.985, 12.058, 6.821], [-2.985, 6.891, 6.821], [-1.493, 9.474, 6.821], [-1.493, 4.307, 6.821], [-0.001, 6.891, 6.821], [-0.001, 1.723, 6.821], [1.49, 4.307, 6.821], [-5.968, 12.058, 6.821], [2.982, 1.723, 6.821], [-1.494, 12.919, 5.5], [-4.477, 12.919, 5.5], [-0.002, 10.336, 5.5], [-2.985, 10.336, 5.5], [1.49, 7.752, 5.5], [-1.494, 7.752, 5.5], [2.981, 5.168, 5.5], [-0.002, 5.168, 5.5], [4.473, 2.584, 5.5], [1.49, 2.584, 5.5], [-1.349, 4.222, 14.94], [1.434, 3.247, 14.822], [0.349, 8.357, 14.911], [-4.936, 11.093, 14.894], [-2.2, 9.452, 14.956], [-3.318, 14.546, 14.946], [0.79, 5.836, 14.858], [-0.649, 1.676, 14.918], [-1.782, 6.761, 14.9], [-2.574, 12.073, 14.915], [-4.583, 8.558, 14.796], [-5.704, 13.564, 14.886], [-0.524, 6.03, 16.925], [2.216, 4.895, 16.828], [-3.317, 7.453, 16.826], [-4.22, 12.672, 16.848], [-1.454, 11.217, 16.922], [-7.0, 13.782, 16.954], [0.03, 3.447, 16.869], [-4.838, 15.207, 16.825], [-2.823, 4.858, 16.859], [-3.752, 10.051, 16.847], [-1.036, 8.551, 16.931], [-6.404, 11.203, 16.877], [-1.33, 4.28, 18.888], [1.404, 2.988, 18.888], [0.41, 8.156, 18.888], [-5.06, 10.74, 18.888], [-2.325, 9.448, 18.888], [-3.32, 14.615, 18.888], [0.907, 5.572, 18.888], [-0.833, 1.696, 18.888], [-1.828, 6.864, 18.888], [-2.822, 12.031, 18.888], [-4.562, 8.156, 18.888], [-5.557, 13.323, 18.888], [-0.46, 6.218, 20.943], [2.274, 4.926, 20.943], [-3.195, 7.51, 20.943], [-4.19, 12.677, 20.943], [-1.455, 11.385, 20.943], [-6.924, 13.969, 20.943], [0.037, 3.634, 20.943], [-4.687, 15.261, 20.943], [-2.698, 4.926, 20.943], [-3.692, 10.094, 20.943], [-0.958, 8.802, 20.943], [-6.427, 11.385, 20.943]]}, "structure_relaxed_by_DFT": {"cell_angstrom": [[4.475, 2.584, 0.0], [-7.459, 12.919, 0.0], [0.0, 0.0, 26.443]], "elements": ["B", "B", "B", "B", "B", "B", "B", "B", "B", "B", "B", "B", "B", "B", "B", "B", "B", "B", "B", "B", "V", "V", "V", "V", "V", "V", "V", "V", "V", "V", "B", "B", "B", "B", "B", "B", "B", "B", "B", "B", "B", "B", "B", "B", "B", "B", "B", "B", "B", "B", "V", "V", "V", "V", "V", "V", "V", "V", "V", "V", "B", "B", "B", "B", "B", "B", "B", "B", "B", "B", "B", "B", "B", "B", "B", "B", "B", "B", "B", "B", "V", "V", "V", "V", "V", "V", "V", "V", "V", "V", "Zn", "Zn", "Zn", "Zn", "Zn", "Zn", "Cu", "Cu", "Cu", "Cu", "Cu", "Cu", "Zn", "Zn", "Zn", "Zn", "Zn", "Zn", "Cu", "Cu", "Cu", "Cu", "Cu", "Cu", "Zn", "Zn", "Zn", "Zn", "Zn", "Zn", "Cu", "Cu", "Cu", "Cu", "Cu", "Cu", "Zn", "Zn", "Zn", "Zn", "Zn", "Zn", "Cu", "Cu", "Cu", "Cu", "Cu", "Cu"], "positions_angstrom": [[-1.511, 11.209, 12.975], [-4.486, 11.216, 12.804], [-0.0, 8.609, 12.795], [-2.993, 8.626, 12.948], [1.48, 6.047, 12.833], [-1.501, 6.024, 12.89], [2.976, 3.462, 12.943], [-0.027, 3.451, 12.924], [-2.985, 13.779, 12.884], [-5.968, 13.779, 12.815], [-4.49, 9.498, 12.861], [-2.989, 12.061, 12.839], [-2.987, 6.877, 12.958], [-1.508, 9.474, 12.847], [-1.497, 4.306, 12.8], [-0.007, 6.896, 12.961], [-0.014, 1.723, 12.871], [1.469, 4.33, 12.882], [-5.965, 12.074, 12.938], [-4.48, 14.628, 12.938], [-1.502, 12.917, 11.345], [-4.463, 12.927, 11.353], [-0.0, 10.325, 11.38], [-2.999, 10.337, 11.363], [1.496, 7.757, 11.355], [-1.496, 7.765, 11.362], [2.957, 5.163, 11.358], [-0.013, 5.168, 11.347], [4.468, 2.602, 11.357], [1.49, 2.572, 11.372], [-1.493, 11.196, 9.871], [-4.478, 11.196, 9.858], [-0.004, 8.615, 9.86], [-2.986, 8.614, 9.868], [1.487, 6.028, 9.856], [-1.495, 6.032, 9.861], [2.979, 3.446, 9.864], [-0.003, 3.444, 9.868], [-2.985, 13.784, 9.86], [1.488, 0.865, 9.861], [-4.478, 9.472, 9.863], [-2.985, 12.059, 9.856], [-2.988, 6.893, 9.866], [-1.494, 9.474, 9.864], [-1.495, 4.307, 9.856], [-0.004, 6.892, 9.868], [-0.004, 1.722, 9.865], [1.486, 4.304, 9.863], [-5.97, 12.06, 9.866], [2.98, 1.726, 9.864], [-5.967, 10.335, 8.37], [-4.475, 12.919, 8.37], [-4.475, 7.751, 8.37], [-2.983, 10.335, 8.37], [-2.983, 5.167, 8.37], [-1.492, 7.751, 8.37], [-1.492, 2.584, 8.37], [0.0, 5.167, 8.37], [0.0, 0.0, 8.37], [1.492, 2.584, 8.37], [-1.493, 11.197, 6.822], [-4.477, 11.197, 6.822], [-0.002, 8.613, 6.822], [-2.985, 8.613, 6.822], [1.49, 6.029, 6.822], [-1.493, 6.029, 6.822], [2.982, 3.446, 6.822], [-0.002, 3.446, 6.822], [-2.985, 13.78, 6.822], [1.49, 0.862, 6.822], [-4.476, 9.474, 6.821], [-2.985, 12.058, 6.821], [-2.985, 6.891, 6.821], [-1.493, 9.474, 6.821], [-1.493, 4.307, 6.821], [-0.001, 6.891, 6.821], [-0.001, 1.723, 6.821], [1.49, 4.307, 6.821], [-5.968, 12.058, 6.821], [2.982, 1.723, 6.821], [-1.494, 12.919, 5.5], [-4.477, 12.919, 5.5], [-0.002, 10.336, 5.5], [-2.985, 10.336, 5.5], [1.49, 7.752, 5.5], [-1.494, 7.752, 5.5], [2.981, 5.168, 5.5], [-0.002, 5.168, 5.5], [4.473, 2.584, 5.5], [1.49, 2.584, 5.5], [-1.232, 4.213, 14.964], [1.431, 3.376, 14.869], [0.319, 8.398, 14.907], [-4.996, 11.13, 14.893], [-2.161, 9.414, 14.966], [-3.264, 14.521, 14.968], [0.888, 5.919, 14.857], [-0.607, 1.657, 14.925], [-1.769, 6.692, 14.924], [-2.616, 12.014, 14.944], [-4.59, 8.641, 14.791], [-5.674, 13.655, 14.869], [-0.452, 6.01, 16.924], [2.251, 4.945, 16.838], [-3.33, 7.496, 16.808], [-4.246, 12.699, 16.841], [-1.422, 11.189, 16.926], [-6.975, 13.729, 16.95], [0.067, 3.41, 16.922], [-4.842, 15.241, 16.818], [-2.784, 4.946, 16.825], [-3.725, 10.104, 16.825], [-1.022, 8.514, 16.941], [-6.393, 11.129, 16.914], [-1.319, 4.259, 18.874], [1.416, 2.967, 18.874], [0.421, 8.134, 18.874], [-5.049, 10.718, 18.874], [-2.314, 9.426, 18.874], [-3.308, 14.594, 18.874], [0.918, 5.55, 18.874], [-0.822, 1.675, 18.874], [-1.816, 6.842, 18.874], [-2.811, 12.01, 18.874], [-4.551, 8.134, 18.874], [-5.546, 13.302, 18.874], [-0.449, 6.196, 20.929], [2.286, 4.904, 20.929], [-3.184, 7.488, 20.929], [-4.178, 12.656, 20.929], [-1.444, 11.364, 20.929], [-6.913, 13.948, 20.929], [0.048, 3.613, 20.929], [-4.676, 15.239, 20.929], [-2.687, 4.904, 20.929], [-3.681, 10.072, 20.929], [-0.946, 8.78, 20.929], [-6.416, 11.364, 20.929]]}, "run_times": ["search of a film's placings with PET-MAD (138 atoms): 74 s on 16 vCPUs (Intel Xeon).", "r²SCAN+rVV10 relaxation of a slab, 5 runs (48 to 138 atoms): 41 to 251 s each on 16 vCPUs (AMD EPYC, Intel Xeon)."]}